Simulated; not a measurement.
{"formula": "Sc2CoPdC", "space_group": "P4/mmm", "property": "magnetic ordering temperature, exchange couplings and magnons", "method": {"name": "r²SCAN linear response, with a classical Monte Carlo", "program": "The DFT code and UppASD 6.0.2"}, "notes": ["The spins are turned slightly, with all the electrons free to relax, and the energy is mapped on E = −Σ J e·e over pairs of unit vectors, so a positive J favours parallel spins.", "The Curie–Weiss temperature is much rougher than an ordering temperature, and can have the wrong sign where couplings compete.", "A coupling's neighbours are the number of such pairs that an atom of its first site has, on average.", "The remaining notes are on the crystal's structure and ground state.", "r²SCAN puts the magnetic metals Cr, Fe and Co too low in energy beside many of their compounds, so one that has been made can seem unstable, most of all where that element is among its competing phases.", "r²SCAN can give a metal moments that are too large, or that the real one lacks, and can choose the wrong order."], "caution": "Some of these results are doubtful; see the notes after them.", "structure": {"cell": {"a": 4.576, "c": 3.565}, "sites": [["Sc", "2e", 0, 0.5, 0.5], ["Co", "1a", 0, 0, 0], ["Pd", "1c", 0.5, 0.5, 0], ["C", "1b", 0, 0, 0.5]], "relaxed_in": "r²SCAN", "starting_structure": "a calculated one from the Alexandria database"}, "values": {"neel_temperature_K": 123, "mean_field_temperature_K": 447, "curie_weiss_temperature_K": -124, "model_keeps_the_order": true, "magnon_bandwidth_meV": 374, "fastest_magnon_speed_km_per_s": 150, "mean_spins_with_what_they_induce_μB": {"Co": 0.8}, "chief_couplings": [{"pair": "Co–Co", "distance_Å": 3.57, "neighbours": 2, "spins": "opposed", "J_meV": -50.2}, {"pair": "Co–Co", "distance_Å": 5.8, "neighbours": 8, "spins": "opposed", "J_meV": -0.9}, {"pair": "Co–Co", "distance_Å": 6.47, "neighbours": 4, "spins": "parallel", "J_meV": 5.4}, {"pair": "Co–Co", "distance_Å": 7.13, "neighbours": 2, "spins": "parallel", "J_meV": 5.5}, {"pair": "Co–Co", "distance_Å": 7.39, "neighbours": 8, "spins": "opposed", "J_meV": 4.5}, {"pair": "Co–Co", "distance_Å": 10.23, "neighbours": 8, "spins": "parallel", "J_meV": 0.9}]}, "ground_state": {"method": "r²SCAN", "program": "dft", "energy_above_hull_meV_per_atom": 26, "magnetic_order": "antiferromagnetic"}, "notes_on_the_results": {"notes": ["In this calculation it is a metal.", "All of one atom's couplings add up to: Co +116 meV. In such a sum each counts as positive where it favours this order. The model fades them out between 12 and 24 Å, and each sum is of the faded ones, though the chief couplings are given whole. In the model, parallel spins lie 74 meV per spin above this order, with the structure held.", "In the model this order is stable against every small turn, so no spiral, canting or other order lies lower.", "Moments this small change their size as they turn, which the model leaves out, so the temperatures may be wrong by a factor of two or more. Couplings that oppose this order cancel 35% of those that favour it. The Monte Carlo's figure is sensitive to errors in that share.", "The magnons are from linear spin-wave theory without anisotropy. The long waves' speed in the slowest direction couldn't be settled. The higher magnons would be broadened by the electrons' spin flips. The model holds these small moments at a fixed size, so its magnons may be far off.", "The response is on a k-mesh of 576 points, with a smearing of 0.1 eV.", "A metal's distant couplings converge slowly. In our test on 142 metals of up to 16 atoms, by the force theorem, a k-mesh 1.5 times as fine, with the couplings faded out by 36 Å, changed the mean-field temperature by a median 1%. It changed those stiffnesses and magnon speeds that we would give as values by a median 3%, and one in ten by over 14%, and it reversed the order's stability against small turns in 9 of the metals."]}, "run_times": {"this_property": ["r²SCAN single point (10 atoms, 100 k-points, spin-polarised, light settings): 13 s on 4 vCPUs (AMD EPYC).", "r²SCAN single point with exchange couplings (10 atoms, 576 k-points, spin-polarised): 15 min on 8 vCPUs (Intel Xeon).", "UppASD, classical Heisenberg Monte Carlo temperature scan with the model's ground state and spin waves (2 spins and 796 couplings per cell, supercells of some thousands of spins): 6.2 min on 2 vCPUs (AMD EPYC).", "Together these used 2.2 vCPU-hours."]}}